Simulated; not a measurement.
{"formula": "BaSiH6", "space_group": "R-3m", "property": "refractive index and optical absorption", "method": {"name": "r²SCAN by independent particles, moved to HSE06's gap, without excitons, local fields, phonons or spin–orbit coupling", "program": "dft", "known_error": "In our tests on 54 crystals with direct gaps over 1.2 eV, it missed the refractive index measured below the gap by 3% on average, while Abbe numbers were about a quarter too high, and absorption near the edge was often only half the measured."}, "notes": ["The onsets share the error of HSE06's gap. In our tests on 150 semiconductors to which it gave 1 to 4 eV, HSE06 missed the measured gap by 0.3 eV on average, and was up to about 1 eV too narrow in ionic ones.", "Coordinates of k are in the reciprocal axes of the conventional cell.", "The remaining notes are on the crystal's structure and ground state.", "The gap in r²SCAN is typically 20 to 30% too narrow, by our tests."], "caution": "The crystal's structure or ground state is in some doubt; see the notes after the results.", "values": {"refractive_index_at_long_wavelengths": 2.0, "electronic_permittivity": 4.01, "refractive_index_at_589_nm": 2.07, "refractive_index_at_589_nm_by_polarisation": {"across c": 2.06, "along c": 2.07}, "birefringence_at_long_wavelengths": 0.004, "birefringence_at_589_nm": 0.007, "abbe_number": 23, "onset_of_direct_absorption_at_1_per_μm_eV": 4.18, "onset_above_band_gap_eV": 1.45, "onset_of_direct_absorption_at_10_per_μm_eV": 4.83, "direct_absorption_at_589_nm_per_μm": 0, "efficiency_of_an_ideal_solar_cell_0.5_μm_thick_by_direct_absorption_percent": 0.0}, "structure": {"cell": {"a": 4.853, "c": 12.655}, "sites": [["Ba", "3a", 0, 0, 0], ["Si", "3b", 0, 0, 0.5], ["H", "18h", 0.1558, 0.8442, 0.4288]], "relaxed_in": "r²SCAN", "starting_structure": "a calculated one from the Alexandria database"}, "ground_state": {"method": "r²SCAN", "program": "dft", "energy_above_hull_meV_per_atom": 12, "magnetic_order": "none"}, "notes_on_the_results": {"notes": ["Every transition is moved up by 0.57 eV, which makes the least direct gap 4.10 eV, as in HSE06. The band gap in HSE06 is 2.73 eV, and without phonons nothing is absorbed between the two.", "The transition across r²SCAN's least direct gap, at a point near k = (0, 0.04, 1.41), is weak: its Kane energy 2|p|²/m is 0.01 eV, as a mean over polarisations (0.02 across c and 0.00 along c). The first transition at that point whose mean Kane energy is 1 eV or more lies 1.22 eV higher.", "Some polarisation reaches 1 per μm at 4.16 eV, and at 4.27 eV all of them do, a spread of 0.11 eV. By axis, it is first reached at 4.16 eV across c and 4.27 eV along c.", "Up to 11 eV, the mean ε₂, smoothed by 0.1 eV, has peaks of 5.8 at 6.1 eV, 6.6 at 6.9 eV, 5.4 at 8.9 eV and 5.2 at 9.6 eV.", "Sunlight (AM1.5G) offers 3.7 mA/cm² above the band gap of 2.73 eV, of which a film 500 nm thick on a mirror, with no reflection at its front, absorbs 0.0 by direct transitions. With only the radiative loss of a perfect absorber with that gap, a film's efficiency would be 0.0%. With so indirect a gap a real film also absorbs with a phonon's help, as silicon does, and could be far more efficient.", "The remaining notes are on the crystal's structure and ground state.", "The crystal lies 12 meV per atom above another structure of this formula, one from our own calculations in space group C2/c."]}, "run_times": {"this_property": ["HSE06 single point with band energies (8 atoms, 5×5×5 k-mesh, bands at 4 k-points): 9 s on 16 vCPUs (Intel Xeon).", "r²SCAN single point with independent-particle optics (8 atoms, 6×6×6 k-mesh, 37 bands, k·p interpolation between the k-points): 19 s on 4 vCPUs (Intel Xeon).", "r²SCAN single point with independent-particle optics (8 atoms, 6×6×6 k-mesh, 1 k-point for the optics, 19 empty bands): 6 s on 4 vCPUs (Intel Xeon).", "Together these used 4.1 vCPU-minutes."]}}